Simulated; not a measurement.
{"step": "a step that breaks Si175–C181, O190–H283 and O279–H284 and forms C181–H283 and O190–H284, which the search gave in place of O–H + H on an anion → bare O + H₂, in a cell of charge +1", "site": "a dangling bond on O, backed by one Si", "place": "3.3 Å into the amorphous SiO₂ from interface 1, the Si face, (0001), of 4H-SiC under SiO₂", "stack": "SiO₂ on the polar faces of 4H-SiC", "model": "The clean cell has 282 atoms and is 11.1 × 11.1 Å in the plane. It repeats 15 Å of 4H-SiC and 11 Å of amorphous SiO₂, with no vacuum. In the plane the 4H-SiC has r²SCAN's lattice constant (a = 3.078 Å). The film is one small, fully bonded network of about 2.2 g/cm³, which stands in for the glass. Interface 1 has 11 Si–O bonds to the film, with one C adatom on three Si. Interface 2 has eight C–Si and three C–O bonds to the film. The cell is one of 48 networks that were annealed by switching bonds under a model of springs, with eight H atoms on chosen sorts of site. The learned potential PET-MAD relaxed the lowest, and r²SCAN chose among eight for a low energy, a clean gap, a small field in the channel and a usual density. The cell was aged until 47 anneals and pushes with PET-MAD proposed nothing that r²SCAN put 0.01 eV lower. r²SCAN then relaxed its atoms and its period. A real interface has many local structures, and this is only one.", "method": "Plane-wave PAW DFT in our DFT code, with waves that fade out about a cutoff of 510 eV and end at 561, the one k-point (¼, ¼, ¼) and 0.01 eV of Gaussian smearing. A model of springs sketched routes for this step, with its possible partners and the sides from which they meet. PET-MAD and another learned potential followed those, and proposed 2 routes. The meta-GGA r²SCAN took a single point at each one's top, and relaxed the ends of each, with all atoms free in a fixed lattice. It ran a climbing-image nudged elastic band of five inner images on 1 of them. That path dipped under an end, so it was run again from the dip. The screened hybrid HSE06 then relaxed that route's ends and band again. The values in the double range-separated hybrid HISS are single points on HSE06's structures. A charge's periodic images are removed by this study's own solution of Komsa and Pasquarello's model for layered dielectrics. A band edge is the bulk's in the same functional, lined up by the potential in its layer. Every functional's start, top and end were solved with a search for lower electronic states. This is one step at one site of one model, and another mechanism can be lower. The energies have no vibrations, tunnelling or temperature.", "known_errors": "Against 10 measured activation energies of H₂'s reaction with dangling bonds and of the H's loss, with zero-point terms, HSE06 was 0.35 eV off on average (16% of their size). That missed our marks, but beat predicting no change between like cases. The others' mean misses were: HISS 0.36 eV (17%), r²SCAN 0.39 eV (18%). At the Si and Ge of a channel, its barriers counted from H₂ in the gas were on average 0.33 eV too low (21%), and its energies to free an H atom 0.48 eV too high (18%). Some of the measured barriers count from H₂ dissolved in the oxide, which could move that first error by 0.1 eV (6%) either way. Those are all in Si, SiGe, SiC or SiO₂, and no other material's, passivant's or step's energy was checked. This stack's HSE06 barrier for holes from 4H-SiC into amorphous SiO₂, at its (0001) face, is 0.64 eV (23%) under the median of 4 laboratories' measurements, which span 1.1 eV. This stack's HSE06 barrier for electrons from the valence edge of 4H-SiC into amorphous SiO₂, at its (0001) face, is 0.72 eV (12%) under one laboratory's measurement. In 162 cases drawn at random, a wider search from another seed found a top over 0.1 eV lower in r²SCAN for 11, by up to 1.05 eV (65% of its barrier). In 124 cases, VASP's r²SCAN barrier on the same structures differed by 0.01 eV on average (0.9%). A site alone was relaxed once from the clean stack's structure, with no search for lower forms. ", "notes": ["The path was begun for the named step, so a more direct one between these ends can be much lower.", "In HSE06 and r²SCAN the step between the relaxed ends differs from its name, as Si175–C181 also breaks, C181–H283 also forms and H283–H284 is parted at both ends.", "In HSE06 and r²SCAN the program warned that an end may lie above its minimum, which would make the barrier from it too low.", "In HSE06 the path passes a well of at least 0.43 eV, so it is more than one step, and only one of its tops was climbed.", "In r²SCAN the path passes a well of at least 1.10 eV, so it is more than one step, and only one of its tops was climbed.", "In r²SCAN the path dips at least 0.06 eV under its end on that side of the top, so the barrier from that dip is higher."], "conventions": "The reaction energy is the end's less the start's. Each is this route's own local minimum, with the reactants or the products side by side, and their lowest form can lie well under it. Atoms keep their numbers in the clean stack, but for added ones and the site's own H, which follow those, and z runs across the layers. Each near atom is given in one periodic image, so a bond may cross the cell's edge. An IAO charge is an atom's charge in our DFT code's intrinsic atomic orbitals. This thin cell's gap is wider than the bulk's, so it can hold a carrier on atoms that it would leave in a thick layer.", "bonds_in_HSE06": {"broken": ["Si175–C181", "O190–H283", "O279–H284"], "formed": ["C181–H283", "O190–H284"]}, "barrier_eV": {"HSE06": 1.44, "HISS": 1.58, "r²SCAN": 1.3}, "reverse_barrier_eV": {"HSE06": 2.38, "HISS": 2.63, "r²SCAN": 2.37}, "reaction_energy_eV": {"HSE06": -0.95, "HISS": -1.05, "r²SCAN": -1.07}, "eV over the neutral dangling bond alone, H₂ in the gas and a hole at the valence edge of 4H-SiC": {"start": {"HSE06": -4.48, "HISS": -4.84, "r²SCAN": -3.89}, "top": {"HSE06": -3.04, "HISS": -3.26, "r²SCAN": -2.59}, "end": {"HSE06": -5.42, "HISS": -5.89, "r²SCAN": -4.97}}, "agreement_of_the_functionals": {"spread_of_the_barrier": "0.28 eV, or 19% of HSE06's barrier", "all_give_the_reaction_energy_one_sign": true}, "paths": {"HSE06": {"distance_along_it_angstrom": [0.0, 2.12, 4.15, 6.33, 8.32, 10.17, 12.56], "uncorrected_energy_eV": [0.0, 0.13, 0.7, 0.26, 1.46, -0.69, -0.84], "lengths_angstrom": {"Si175–C181": [2.01, 2.01, 2.02, 2.01, 2.0, 2.0, 3.22], "C181–H283": [4.61, 4.52, 2.75, 3.37, 1.4, 1.08, 1.1], "O190–H283": [0.97, 0.97, 0.97, 0.96, 1.3, 2.62, 3.73], "O190–H284": [1.53, 1.51, 1.44, 1.43, 0.98, 0.96, 0.96], "O279–H284": [1.03, 1.03, 1.03, 1.04, 1.64, 1.85, 1.84], "H283–H284": [2.03, 1.88, 1.73, 1.83, 1.79, 2.03, 3.3]}}, "r²SCAN": {"distance_along_it_angstrom": [0.0, 2.45, 4.92, 5.91, 7.98, 9.13, 11.02], "uncorrected_energy_eV": [0.0, 0.12, 0.62, 1.32, -1.03, 0.07, -0.97], "lengths_angstrom": {"Si175–C181": [2.02, 2.02, 2.04, 1.99, 1.98, 2.32, 3.22], "C181–H283": [4.61, 4.15, 2.34, 1.47, 1.09, 1.07, 1.1], "O190–H283": [0.97, 0.98, 0.97, 1.24, 2.63, 2.83, 3.75], "O190–H284": [1.52, 1.45, 1.39, 0.99, 0.96, 0.97, 0.97], "O279–H284": [1.04, 1.05, 1.05, 1.64, 1.96, 1.85, 1.84], "H283–H284": [2.01, 1.81, 1.72, 1.73, 2.15, 2.28, 3.32]}}}, "hydrogen's_vibrations_in_r²SCAN": {"moving_atoms_with_all_others_held": ["H283", "H284"], "harmonic_modes_per_cm": {"start": [458, 854, 1065, 1283, 2427, 3542], "top": ["977i", 658, 840, 1035, 1418, 3175], "end": [388, 855, 965, 1047, 2863, 3575]}, "zero_point_energy_to_add_eV": {"barrier": {"H": -0.155, "D": -0.11}, "reverse_barrier": {"H": -0.159, "D": -0.113}, "reaction_energy": {"H": 0.004, "D": 0.003}}}, "rates": {"about": "Estimates as (kT/h) exp(−barrier/kT), with any zero-point term above, and with no entropy or tunnelling. They are for atoms that already lie as at that end, so the supply of a reactant isn't in them. A barrier under 0.15 eV has none, nor has a path with no top between its ends, or an end that is held or that lies over a dip. The isotope ratio is from the harmonic partition functions of the modes above. An error of 0.1 eV is a factor of 18 at 125 °C, and of 6 at 400 °C.", "forward at 125 °C": {"log10_per_second": {"HSE06": -3.3, "HISS": -5.1, "r²SCAN": -1.6}, "spread_in_decades": 3.5, "rate_over_that_with_D_for_every_moving_H": 4.0}, "forward at 400 °C": {"log10_per_second": {"HSE06": 3.5, "HISS": 2.5, "r²SCAN": 4.6}, "spread_in_decades": 2.1, "rate_over_that_with_D_for_every_moving_H": 2.3}, "reverse at 125 °C": {"log10_per_second": {"HSE06": -15.2, "HISS": -18.4, "r²SCAN": -15.1}, "spread_in_decades": 3.3, "rate_over_that_with_D_for_every_moving_H": 4.3}, "reverse at 400 °C": {"log10_per_second": {"HSE06": -3.5, "HISS": -5.4, "r²SCAN": -3.4}, "spread_in_decades": 2.0, "rate_over_that_with_D_for_every_moving_H": 2.5}}, "electrons_in_HSE06": {"gap of 4H-SiC, eV": 3.13, "start": {"iao_charges": {"H283": 0.41, "H284": 0.41, "O190": -0.81, "O279": -0.76}}, "top": {"iao_charges": {"H283": 0.33, "H284": 0.41, "O190": -0.74, "O279": -0.89}}, "end": {"iao_charges": {"H283": 0.17, "H284": 0.39, "O190": -0.85, "O279": -0.89}, "localised orbitals over the valence edge of 4H-SiC": [{"eV": -2.44, "spin": "both", "filling": 1.0, "largest_shares": {"O190": 0.2, "O244": 0.07, "O278": 0.06}}, {"eV": 2.19, "spin": "both", "filling": 0.0, "largest_shares": {"Si175": 0.36, "C159": 0.06, "H283": 0.06, "C157": 0.06}}]}}, "ends_in_HSE06": {"start": [{"atom": "H283", "bonds_angstrom": {"O190": 0.969}}, {"atom": "H284", "bonds_angstrom": {"O279": 1.027}}, {"atom": "O190", "bonds_angstrom": {"H283": 0.969, "Si200": 1.654}, "bond_angles_degrees": [111.7]}, {"atom": "O279", "bonds_angstrom": {"H284": 1.027, "Si219": 1.744, "Si166": 1.82}, "bond_angles_degrees": [111.3, 118.2, 126.0]}], "end": [{"atom": "H283", "bonds_angstrom": {"C181": 1.101}}, {"atom": "H284", "bonds_angstrom": {"O190": 0.963}}, {"atom": "O190", "bonds_angstrom": {"H284": 0.963, "Si200": 1.599}, "bond_angles_degrees": [119.9]}, {"atom": "O279", "bonds_angstrom": {"Si219": 1.673, "Si166": 1.676}, "bond_angles_degrees": [120.1]}]}, "near_atoms_in_HSE06_angstrom": {"start": {"H284": [0.42, -0.09, -0.33], "O190": [-0.25, -0.09, 1.05], "O279": [1.14, -0.25, -1.04], "H283": [0.45, 0.11, 1.69], "Si200": [-1.74, 0.34, 1.62], "Si219": [2.33, -1.4, -0.51], "O267": [2.37, -1.47, 1.1], "Si166": [0.95, 0.02, -2.83], "O234": [-1.18, -2.43, -1.19], "C181": [-1.64, 2.55, -1.62], "O278": [-2.8, -0.15, 0.53], "H182": [-1.66, 2.59, -0.54], "O227": [-2.08, -0.44, 2.98], "O244": [-1.68, 1.94, 1.78], "C159": [-0.78, -0.41, -3.32], "O225": [1.84, -2.76, -1.22], "Si175": [-2.01, 1.03, -2.88], "O269": [1.25, 1.14, 3.36], "O281": [2.25, 2.72, 1.55], "O226": [2.73, 2.61, -1.1], "O238": [3.68, -0.81, -1.15], "C152": [1.31, 1.77, -3.34], "Si178": [-0.17, 2.94, -2.91], "Si193": [2.65, 1.85, 2.88], "C151": [2.21, -1.18, -3.46], "Si172": [1.78, -2.92, -2.88], "C160": [-1.62, 2.48, -3.94], "Si216": [0.24, 1.73, 4.52], "Si176": [-2.72, 3.58, -2.97]}, "top, those over 0.1 Å from the start": {"H284": [0.0, 0.0, 0.0], "O190": [-0.59, 0.64, 0.46], "H283": [-0.92, 1.45, -0.49], "Si200": [-1.84, 0.47, 1.55], "C181": [-1.41, 2.3, -1.5], "O278": [-3.04, -0.07, 0.65], "H182": [-1.74, 2.74, -0.54], "O227": [-1.76, -0.49, 2.83], "O244": [-1.92, 2.02, 1.93], "O269": [1.13, 1.24, 3.38], "Si193": [2.54, 1.88, 2.88], "Si216": [0.14, 1.8, 4.56], "Si176": [-2.76, 3.58, -3.07]}, "end, those over 0.1 Å from the start": {"H284": [0.05, -0.1, 0.36], "O190": [-0.34, -0.33, 1.21], "H283": [-1.72, 2.32, -1.03], "Si219": [2.25, -1.34, -0.54], "C181": [-1.45, 3.31, -1.42], "H182": [-1.29, 3.97, -0.58], "O227": [-2.2, -0.41, 3.02], "C159": [-0.75, -0.49, -3.38], "Si175": [-2.07, 0.73, -3.25], "Si178": [-0.12, 3.02, -2.84], "C160": [-1.65, 2.39, -3.71], "Si176": [-2.72, 3.68, -2.89]}}, "run_times": ["r²SCAN relaxation in our DFT code (282 atoms): 48 s on 16 vCPUs (AMD EPYC).", "r²SCAN single point with a search for lower states in our DFT code, 5 runs (281 to 283 atoms): 100 to 331 s each on 16 vCPUs (AMD EPYC).", "sketches of the reaction's routes from a model of springs: 5 s on 2 vCPUs (AMD EPYC).", "searches for saddles and their ends with a learned potential, and not DFT (283 atoms): 102 s on one shared H100.", "r²SCAN single point in our DFT code, 2 runs (283 atoms): 58 to 59 s each on 16 vCPUs (Intel Xeon).", "r²SCAN relaxation of a reaction's end in our DFT code, 8 runs (281 to 283 atoms): 60 to 447 s each on 16 vCPUs (AMD EPYC, Intel Xeon, Intel Xeon 6975P-C).", "search of the reaction's routes with the learned potential PET-MAD (283 atoms): 1,630 s on 16 vCPUs (AMD EPYC).", "r²SCAN elastic band in our DFT code, 2 runs (283 atoms): 1,427 to 1,747 s each on 16 vCPUs (AMD EPYC, Intel Xeon Platinum 8488C).", "HSE06 relaxation in our DFT code (282 atoms): 221 s on 16 vCPUs (AMD EPYC).", "HSE06 single point with a search for lower states in our DFT code (282 atoms): 29 s on one H200.", "HSE06 relaxation of a reaction's end in our DFT code, 3 runs (281 to 283 atoms): 222 to 1,253 s each on 16 vCPUs (AMD EPYC, Intel Xeon, Intel Xeon Platinum 8488C).", "HSE06 elastic band in our DFT code (283 atoms): 2,236 s on 32 vCPUs (AMD EPYC).", "HSE06 single point with a search for lower states in our DFT code, 4 runs (281 to 283 atoms): 509 to 769 s each on 32 vCPUs (AMD EPYC).", "HISS single point with a search for lower states in our DFT code, 4 runs (281 to 283 atoms): 564 to 960 s each on 32 vCPUs (AMD EPYC, Intel Xeon).", "HISS single point with a search for lower states in our DFT code (282 atoms): 53 s on one H200.", "r²SCAN displacements of hydrogen in our DFT code, 3 runs (283 atoms): 203 to 318 s each on 16 vCPUs (AMD EPYC, Intel Xeon)."]}